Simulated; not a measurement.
{"formula": "SrZnV2O7", "space_group": "P2_1/c", "property": "effective masses", "method": {"name": "r²SCAN without spin–orbit coupling or phonons, as the bare bands' conductivity masses, averaged over each edge's carriers at 300 K", "program": "The DFT code and BoltzTraP2 26.3.1"}, "notes": ["A carrier's mass is the harmonic mean over directions.", "The distance to the next band is the least at one k-point, among the states within 0.1 eV of the edge.", "A density-of-states mass gives the effective density of states at 300 K, and can lie under the conductivity mass where a band isn't parabolic.", "Values are capped at 50 mₑ. A heavier mass is only rough, and the interpolation's noise can make it far too light.", "Coordinates of k are in the reciprocal axes of the conventional cell.", "The remaining notes are on the crystal's structure and ground state.", "In our tests on thirteen oxides of pentavalent V, the gap in r²SCAN was from 13% narrower than the measured one to 30% wider, and more often wider."], "caution": "Some of these results are doubtful; see the notes after them.", "values": {"electron_mass_mₑ": 4.0, "electron_masses_by_direction_mₑ": {"at 20° from [101]": 2.7, "along b": 4.1, "at 15° from [10−1]": 7.7}, "electron_density_of_states_mass_mₑ": 3.5, "effective_density_of_conduction_states_at_300_K_per_cm3": 1.6e+20, "conduction_bottom_at": "zone-boundary point k = (0.5, 0, 0)", "distance_to_the_next_conduction_band_eV": 0.01, "hole_mass_mₑ": 5.7, "hole_masses_by_direction_mₑ": {"along b": 3.5, "along a": 4.3, "normal to the ab plane": "over 50"}, "hole_density_of_states_mass_mₑ": 9.2, "effective_density_of_valence_states_at_300_K_per_cm3": 7e+20, "valence_top_at": "near k = (0.5, 0.16, 0)", "distance_to_the_next_valence_band_eV": 0.0}, "structure": {"cell": {"a": 7.443, "b": 6.67, "c": 13.38, "beta": 117.52}, "sites": [["Sr", "4e", 0.2281, 0.1494, 0.4766], ["Zn", "4e", 0.2093, 0.1088, 0.7329], ["V", "4e", 0.2177, 0.6553, 0.4614], ["V", "4e", 0.3059, 0.5895, 0.7204], ["O", "4e", 0.0168, 0.6789, 0.9202], ["O", "4e", 0.1696, 0.6978, 0.1938], ["O", "4e", 0.2004, 0.0278, 0.8703], ["O", "4e", 0.2283, 0.0872, 0.2819], ["O", "4e", 0.2541, 0.5068, 0.5805], ["O", "4e", 0.4146, 0.698, 0.9927], ["O", "4e", 0.4416, 0.132, 0.6999]], "relaxed_in": "r²SCAN", "starting_structure": "a calculated one from the Materials Project"}, "ground_state": {"method": "r²SCAN", "program": "dft", "energy_above_hull_meV_per_atom": 0, "magnetic_order": "none"}, "notes_on_the_results": {"notes": ["Holes, whose edge lies at a point near k = (0.5, 0.16, 0): 3.54 mₑ along b, 4.27 along a and 110 normal to the ab plane, with a harmonic mean of 5.70. Their density-of-states mass, with all bands and valleys, is 9.24 mₑ. At the edge's own wavevector, the next band lies 0.02 eV lower. Among the states within 0.1 eV of the edge, that vertical distance falls to zero."], "on_the_method": {"known_error": "We have no test on bands as narrow as its electrons' and holes', whose masses depend strongly on the functional, and whose real carriers often hop as small polarons."}}, "run_times": {"this_property": ["r²SCAN single point with band energies, 6 runs (44 atoms, 18 k-points): from 20 s (bands at 33 k-points) to 98 s (bands at 320 k-points) on 16 vCPUs (AMD EPYC), summing to 6.4 min.", "BoltzTraP2, band interpolation and Boltzmann transport (44 atoms, 18 bands, 487 irreducible k-points): 27 s on 4 vCPUs (AMD EPYC).", "Together these used 1.7 vCPU-hours."]}}